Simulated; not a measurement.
{"formula": "C20H14ClNO3", "space_group": "P-1", "property": "spin–orbit splittings at the band edges", "method": {"name": "r²SCAN with spin–orbit coupling", "program": "dft", "known_error": "In our tests on 11 semiconductors with no atom heavier than tellurium, r²SCAN's split-off energies were typically 5% under the measured ones (in Carrier and Wei, arXiv:cond-mat/0403409), while its gaps are usually too narrow, and its spin splittings have had only one test against measurement (Sakano et al., arXiv:1205.3005)."}, "notes": ["The bands, and so the gap, were made self-consistent with spin–orbit coupling, with no atom moved.", "The crystal has an inversion, which with time reversal keeps every level twofold, so no band's spins are split.", "Coordinates of k are in the reciprocal axes of the conventional cell.", "The remaining notes are on the crystal's structure and ground state.", "In a crystal of molecules, the gap in r²SCAN+rVV10 was typically 35 to 45% narrower than by G₀W₀ in our tests."], "caution": "The crystal's structure or ground state is in some doubt; see the notes after the results.", "values": {"r²SCAN_gap_without_the_coupling_eV": 2.72, "r²SCAN_gap_with_the_coupling_eV": 2.73, "valence_top_at": "near k = (0.17, 0.33, −0.12)", "conduction_bottom_at": "near k = (0.21, 0.25, 0.08)", "valence_spin_splitting_meV": 0, "valence_spin_splitting_coefficient_α_eV_Å": 0, "conduction_spin_splitting_meV": 0, "conduction_spin_splitting_coefficient_α_eV_Å": 0}, "structure": {"cell": {"a": 6.724, "b": 8.624, "c": 14.262, "alpha": 94.5, "beta": 100.71, "gamma": 107.56}, "sites": [["C", "2i", -0.0214, 0.0086, 0.2383], ["C", "2i", 0.0436, 0.1647, 0.1119], ["C", "2i", 0.0826, 0.8881, 0.8222], ["C", "2i", 0.1591, 0.9601, 0.2367], ["C", "2i", 0.1836, 0.2843, 0.9954], ["C", "2i", 0.2251, 0.7323, 0.4956], ["C", "2i", 0.1935, 0.6121, 0.4182], ["C", "2i", 0.2193, 0.3724, 0.919], ["C", "2i", 0.2281, 0.1187, 0.1083], ["C", "2i", 0.2852, 0.0168, 0.1721], ["C", "2i", 0.3186, 0.1968, 0.0335], ["C", "2i", 0.4312, 0.8226, 0.5456], ["C", "2i", 0.4007, 0.3767, 0.8826], ["C", "2i", 0.3682, 0.5805, 0.3914], ["C", "2i", 0.3363, 0.451, 0.3089], ["C", "2i", 0.4372, 0.4675, 0.802], ["C", "2i", 0.4253, 0.3291, 0.5575], ["C", "2i", 0.3936, 0.2076, 0.4814], ["C", "2i", 0.4986, 0.2012, 0.9959], ["C", "2i", 0.4613, 0.7082, 0.0778], ["H", "2i", 0.0891, 0.7561, 0.5169], ["H", "2i", 0.0694, 0.6599, 0.9571], ["H", "2i", 0.0324, 0.5417, 0.3788], ["H", "2i", 0.1329, 0.4952, 0.8272], ["H", "2i", 0.22, 0.8497, 0.8171], ["H", "2i", 0.1977, 0.8786, 0.2859], ["H", "2i", 0.1699, 0.3729, 0.2873], ["H", "2i", 0.2902, 0.3564, 0.5776], ["H", "2i", 0.2328, 0.1368, 0.4422], ["H", "2i", 0.4557, 0.9165, 0.6056], ["H", "2i", 0.3226, 0.7006, 0.1078], ["H", "2i", 0.4258, 0.9804, 0.1712], ["H", "2i", 0.397, 0.8665, 0.9765], ["H", "2i", 0.561, 0.6242, 0.6751], ["O", "2i", 0.0804, 0.4488, 0.8836], ["O", "2i", 0.311, 0.5334, 0.7618], ["O", "2i", 0.3818, 0.5279, 0.2243], ["N", "2i", 0.0178, 0.2628, 0.0422], ["Cl", "2i", 0.1748, 0.0643, 0.6791]], "relaxed_in": "r²SCAN+rVV10", "starting_structure": "a measured one from the Crystallography Open Database"}, "ground_state": {"method": "r²SCAN+rVV10", "program": "dft", "energy_above_hull_meV_per_atom": 223, "magnetic_order": "none"}, "notes_on_the_results": {"notes": ["Without the coupling, neither edge is a threefold level that lies clear of the other bands, so no split-off energy is given.", "The remaining notes are on the crystal's structure and ground state.", "The crystal's relaxation moved far from the starting structure.", "Its volume ends 7% smaller than in the measured structure from which it began. The calculation leaves out thermal and zero-point expansion."]}, "run_times": {"this_property": ["r²SCAN single point, 2 runs (78 atoms): 18 s (18 k-points) and 61 s (64 k-points) on 16 vCPUs (Intel Xeon).", "r²SCAN single point with band energies, 2 runs (78 atoms, 18 k-points): 28 s (bands at 75 k-points) and 48 s (bands at 45 k-points) on 16 vCPUs (Intel Xeon).", "r²SCAN+SOC single point with band energies (78 atoms, 18 k-points, with a search for the band edges over many further k-points): 79 s on 16 vCPUs (AMD EPYC).", "Together these used 62 vCPU-minutes."]}}